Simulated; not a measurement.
{"formula": "SrPd4P2", "space_group": "Cmmm", "property": "relaxed structure and formation energy", "method": {"name": "r²SCAN", "program": "dft", "known_error": "On compounds other than oxides and halides in our tests, it missed measured formation enthalpies by 0.06 eV per atom and volumes by 1.6% on average. Its competing phases and elements may have used any of our builds. Put on one zero, their energies agreed within 0.13 meV per atom in nine of ten, but about one magnetic run in fifty ended in another state."}, "notes": ["A learned potential took the relaxation's first steps, and DFT finished it. No distortion of lower symmetry was looked for, except any that an order of spins or orbitals brings, so the crystal may be unstable against one.", "The hull is built from a list of measured and predicted phases of these elements, in the same method. Most of those were relaxed by a learned potential and then loosely by DFT, which in a few left the potential's cell as it was.", "In our tests the cohesive energies of 22 transition metals missed by 0.4 eV per atom on average, and a compound carries its elements' errors in proportion.", "The states at the Fermi level are averaged over about 0.1 eV.", "A label such as Pd1 counts that element's sites, in the structure's order.", "The formation energy is relative to fcc Sr (ferromagnetic in r²SCAN, unlike the real metal; the moments lower that metal by about 8 meV per Sr atom), fcc Pd (ferromagnetic in r²SCAN, unlike the real metal; the moments lower that metal by about 10 meV per Pd atom) and black P (measured enthalpies usually start from red P or else from white P, which lies higher)."], "values": {"formation_energy_eV_per_atom": -0.751, "energy_above_hull_meV_per_atom": 57, "cohesive_energy_eV_per_atom": 4.32, "band_gap_eV": 0.0, "states_at_fermi_level_per_eV_per_atom": 0.44, "unenhanced_sommerfeld_coefficient_mJ_per_K2_per_mol_of_atoms": 1.05, "density_g_per_cm3": 8.1, "volume_Å3_per_atom": 16.84, "magnetic_order": "none", "dimensions_of_bonding": 3, "is_polar": false, "nearest_neighbours_Å": {"Pd–P": 2.39, "Sr–Pd": 3.11}, "neighbours": {"Sr": "8 Pd (4 at 3.11 and 4 at 3.16 Å) and 8 P at 3.24 Å", "Pd1": "2 P at 2.39 Å (126° apart), 8 Pd (2 at 2.86, 2 at 2.89 and 4 at 3.01 Å) and 2 Sr at 3.11 Å", "Pd2": "2 P at 2.40 Å (124° apart), 8 Pd (2 at 2.82, 2 at 2.86 and 4 at 3.01 Å) and 2 Sr at 3.16 Å [1 more P at 2.99 Å]", "P": "4 Pd (2 at 2.39 and 2 at 2.40 Å), 1 P at 2.40 Å and 4 Sr at 3.24 Å"}, "lowest_mixture_of_other_formulas": [{"formula": "Sr2Pd4P3", "space_group": "I-4m2", "share_of_atoms": 0.514, "formation_energy_eV_per_atom": -0.967, "structure_is_by_analogy": true}, {"formula": "SrPd6P2", "space_group": "Pa-3", "share_of_atoms": 0.257, "formation_energy_eV_per_atom": -0.739, "structure_is_by_analogy": true}, {"formula": "Pd3P", "space_group": "Pnma", "share_of_atoms": 0.229, "formation_energy_eV_per_atom": -0.509, "structure_is_from": "the Materials Project"}], "energy_above_that_mixture_meV_per_atom": 53}, "structure": {"cell": {"a": 4.238, "b": 13.04, "c": 4.266}, "sites": [["Sr", "2a", 0, 0, 0], ["Pd", "4i", 0, 0.3254, 0], ["Pd", "4j", 0, 0.1787, 0.5], ["P", "4j", 0, 0.4081, 0.5]], "relaxed_in": "r²SCAN", "before_relaxation": {"source": "a calculated one from the Alexandria database", "space_group": "Cmmm", "cell": {"a": 4.25, "b": 13.221, "c": 4.265}, "sites": [["Sr", "2a", 0, 0, 0], ["Pd", "4i", 0, 0.3257, 0], ["Pd", "4j", 0, 0.1777, 0.5], ["P", "4j", 0, 0.4105, 0.5]]}}, "notes_on_the_results": {"notes": ["Through its 8 P, Sr shares faces with 4 Sr, and edges with 4 Sr. That count leaves out Pd.", "The crystal lies 57 meV per atom above another structure of this formula, one built by analogy with a form of CePt₄P₂, in space group Pnma. That structure has a formation energy of −0.808 eV per atom and 17.2 Å³ per atom, and is listed with 28 atoms in its primitive cell. On its own mesh of k-points, that structure's gap is zero in r²SCAN.", "No lower state came from starting with parallel spins."]}, "run_times": {"relaxation_and_ground_state": ["The learned potential PET-MAD, first guess at the structure, which DFT may not use (7 atoms): 9 s on 4 vCPUs (AMD EPYC).", "r²SCAN single point, 5 runs (7 atoms): from 10 s (72 k-points, spin-polarised) to 23 s (756 k-points) on 4 vCPUs (Intel Xeon), summing to 81 s.", "r²SCAN relaxation (7 atoms, 288 k-points, 7 steps): 28 s on 4 vCPUs (Intel Xeon).", "r²SCAN relaxation (7 atoms, 756 k-points, 6 steps): 8 s on 16 vCPUs (AMD EPYC).", "r²SCAN single point with band energies (7 atoms, 378 k-points, bands at 302 k-points): 11 s on 16 vCPUs (Intel Xeon).", "Together these used 13 vCPU-minutes."]}}